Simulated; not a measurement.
{"material": "amorphous Sb₅₃Te₄₇", "nominal_atomic_percent": {"Sb": 53.0, "Te": 47.0}, "how_its_cells_were_made": "A learned potential (a NEP) cooled 6 melts of about 100 atoms (starting temperature 1200 K) at 2.1 to 6.3 K/ps, under 0.3 GPa, and another, PET-MAD, annealed them. VASP, in r²SCAN+rVV10 without spin, then relaxed each glass's atoms and volume at 0 K. The melts were cooled under a load, which was chosen to bring six trial glasses near their measured densities. So fast a quench leaves more disorder than a real glass has, and the composition may really crystallise or unmix.", "remarks": ["Some of these results are doubtful; see the notes after them."], "cell": "Number 1 of 5. One cell's values scatter about the glass's.", "atoms_in_the_cell": {"Sb": 52, "Te": 46}, "structure": {"method": "A learned potential's quench, last relaxed in r²SCAN+rVV10 by our DFT code.", "cubic_cell_side_angstrom": 15.103, "positions_angstrom": {"Sb": [[5.54, 9.9, 4.01], [1.88, 2.84, 9.7], [4.9, 0.58, 3.16], [11.1, 6.13, 6.16], [2.65, 10.8, 7.3], [8.65, 0.94, 12.91], [2.76, 10.67, 14.74], [10.23, 9.99, 4.41], [12.49, 1.35, 1.32], [5.47, 12.87, 9.11], [15.1, 3.75, 11.75], [2.88, 6.7, 2.91], [3.77, 4.75, 5.91], [13.84, 8.09, 12.87], [0.83, 6.38, 14.55], [13.41, 1.06, 12.39], [12.25, 12.1, 2.23], [13.18, 10.63, 8.3], [8.34, 3.06, 10.93], [7.49, 2.92, 5.21], [6.28, 9.87, 12.54], [11.0, 7.87, 1.15], [10.31, 2.61, 2.93], [2.55, 2.02, 5.76], [10.94, 14.08, 0.49], [0.07, 12.03, 2.11], [1.05, 14.65, 2.77], [2.88, 11.89, 9.98], [5.91, 4.44, 13.33], [9.43, 4.45, 8.56], [6.64, 7.63, 5.53], [12.31, 14.12, 6.57], [8.57, 5.33, 12.74], [1.42, 14.04, 8.83], [13.69, 6.16, 2.79], [6.11, 0.22, 11.53], [13.66, 11.73, 5.65], [3.0, 4.65, 0.48], [10.12, 14.3, 10.65], [6.25, 0.24, 5.69], [10.57, 10.76, 13.4], [4.4, 7.67, 12.83], [5.49, 2.96, 10.86], [5.12, 6.54, 10.23], [11.81, 4.28, 10.21], [14.01, 4.43, 0.43], [6.87, 10.4, 9.74], [6.18, 13.46, 0.32], [0.55, 7.29, 6.54], [8.79, 12.27, 5.6], [6.93, 5.84, 1.54], [7.1, 2.37, 15.07]], "Te": [[7.94, 0.38, 9.22], [4.23, 0.81, 7.63], [12.76, 8.3, 5.33], [6.18, 4.23, 7.35], [1.14, 12.83, 5.82], [11.38, 2.5, 13.66], [10.51, 12.55, 8.24], [14.06, 12.88, 9.82], [5.32, 3.81, 2.85], [12.88, 9.91, 0.45], [12.04, 6.19, 14.11], [13.83, 0.66, 3.93], [4.27, 12.88, 2.3], [0.9, 0.65, 0.16], [0.05, 6.44, 10.88], [4.59, 12.15, 13.07], [13.01, 5.94, 8.26], [9.61, 4.39, 0.89], [0.48, 12.29, 14.4], [1.24, 2.9, 1.92], [5.12, 12.08, 6.37], [2.58, 8.76, 5.01], [4.9, 8.71, 8.46], [10.4, 14.35, 4.49], [8.52, 12.3, 11.97], [0.7, 5.05, 4.32], [2.0, 0.39, 11.26], [0.51, 9.19, 8.78], [7.94, 11.16, 2.99], [9.85, 2.26, 6.93], [4.81, 0.72, 14.54], [2.05, 9.18, 12.46], [12.34, 13.51, 13.19], [7.89, 7.17, 10.7], [8.52, 6.64, 3.66], [2.46, 3.14, 13.13], [5.14, 8.31, 1.64], [11.62, 9.18, 11.31], [8.77, 8.99, 6.72], [7.59, 0.16, 2.37], [0.88, 8.2, 1.6], [8.81, 8.85, 14.75], [12.31, 4.1, 4.43], [0.3, 2.13, 7.45], [2.4, 5.74, 8.19], [12.51, 1.58, 9.67]]}}, "density": {"method": "The volume that VASP's r²SCAN+rVV10 gave after the learned potential's quench.", "known_error": "It was about 4% under the measured density in 32 chalcogenide glasses and films.", "g_per_cm3": 5.88}, "thermal_conductivity": {"method": "Calculated by the harmonic theory of Allen and Feldman, in r²SCAN+rVV10 without spin, by our plane-wave PAW DFT code. That relaxed the cell's atoms again at its volume, to 0.003 eV/Å, and found its force constants by perturbation theory, at 300 eV and Γ. They were interpolated to 4×4×4 wavevectors. The long-ranged forces of the Born charges are left out in this cell, where the filled and empty levels at that k-point, which may be a defect's, lie within 0.5 eV, and the levels there are smeared by 0.05 eV. A mode's diffusivity sums its couplings to the others by the heat flux, and we gave that sum's delta function a Gaussian's standard deviation of 0.27 meV, which is four spacings of the lower half of the modes. The modes have Bose–Einstein statistics, and the structure is frozen at every temperature. Anharmonicity, the long free paths of sound waves, any electrons' heat and a film's interfaces are left out.", "known_error": "It usually reads low, and it failed its check on changes. For about 35 chalcogenide glasses and films at room temperature, it gave a median of about 0.75 of the measured value, and 0.6 to 1.15 for eight in ten. Most bulk selenides read about 0.7, as did Ge₂Sb₂Te₅, the best-measured film, while one laboratory's films and two Te-rich glasses mostly read high. It followed the changes among bulk Ge–Ga–Se glasses, but among like tellurides it did worse than assuming none. Other temperatures are unchecked, and many such glasses soften or crystallise below 600 K.", "cautions": ["Some of these results are doubtful; see the notes after them."], "at_300_k_w_per_m_k": 0.151, "along_x_y_and_z_at_300_k_w_per_m_k": [0.134, 0.17, 0.148], "by_temperature_w_per_m_k": {"100 K": 0.141, "150 K": 0.147, "200 K": 0.149, "250 K": 0.15, "300 K": 0.151, "400 K": 0.151, "500 K": 0.152, "600 K": 0.152}, "notes_on_the_results": {"cautions": ["In this cell, some interpolated modes away from Γ are imaginary, and are left out."]}}, "notes_on_the_results": {"remarks": ["5 of the 6 melts showed Bragg peaks at first, and ended amorphous only when cooled again, faster.", "1 of the 6 melts ended with crystallites or stacked layers, and is left out."]}, "run_times": ["r²SCAN+rVV10 relaxation, perturbation theory and Allen–Feldman sums in our DFT code (98 atoms): 2,847 s on 16 vCPUs (AMD EPYC)."]}